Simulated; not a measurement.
{"material": "P6/mmm BaAg₅(10-10) on C2/m NbTe₂(10-1)", "family": "joints between two conductors", "design": {"substrate": "NbTe2", "film": "BaAg5", "fit": 1}, "method": "One abrupt interface between two stoichiometric slabs in vacuum, at 0 K, with the film strained to the substrate. Indices are on the axes of each space group's standard setting. Each crystal was relaxed beforehand in r²SCAN+rVV10 in VASP. The learned potential PET-MAD ranked its faces and endings, and with D3 chose the arrangement, and but for magnetic metals and some other magnets set the film's thinning and inner displacements and each slab's far face, which DFT holds as they are. r²SCAN+rVV10 in our DFT code (PAW, 480 eV, dipole correction) relaxed up to 6 Å on each side of the interface, and the same atoms of each slab alone, for up to three pairs of endings. The values are those of the pair with the highest work of separation less the cost of its two cuts, which is the potential's less what the bare slabs gain in DFT.", "check_against_measurements": {"summary": "The works were compared with published values for 30 pairs. The 6 pairs of solid elements, whose values rest on estimated surface energies, were 0.27 J/m² off (root mean square), but the 24 of a metal on a carbide, nitride or boride, mostly measured as liquid drops and then raised by 28% (the median by which the solid metals' calculated surface energies exceed their liquids' measured surface tensions), were 1.3 J/m² too high on average, and their differences hardly beat predicting none (1.15 against 1.26 J/m²). The work functions of 41 faces, nearly all of elements, were 0.31 eV off, and 0.11 eV too low on average. Works between other compounds, and the distance, are unchecked. About a fifth of the library was added after this comparison: most of its magnets, ordered alloys and semimetals, every crystal of over 24 atoms, and those with Pr, Nd or a noble gas.", "properties": {"work of separation": {"bar": "missed, with an error in a change of 1.18 J/m², against a bar of 0.45 and 1.44 for predicting no change", "least_change_taken_as_resolved": "1.45 J/m²"}, "contact potential": {"bar": "missed, with an error in a change of 0.41 eV, against a bar of 0.30 and 0.82 for predicting no change", "least_change_taken_as_resolved": "0.45 eV"}}}, "warnings": ["Nothing tests how far the two crystals would react in time, or whether this interface could be grown. Other faces, endings or oxygen contents can give very different values."], "caution": "Some of these results are doubtful; see the notes after them.", "substrate": {"formula": "NbTe2", "space_group": "C2/m", "lattice_lengths_A": [14.805, 3.678, 9.427], "face": "(10-1)", "cells_in_the_ending": 1, "outer_planes_before_relaxing": "Te, NbTe at 1.4 Å, Te at 2.0 Å, Nb at 2.7 Å", "on_the_relaxed_bare_face": "each element's outermost atom lies at a depth of 0.0 Å for Te and 1.4 Å for Nb", "bare_work_function_eV": 5.04}, "film": {"formula": "BaAg5", "space_group": "P6/mmm", "lattice_lengths_A": [5.825, 5.825, 4.541], "face": "(10-10)", "cells_in_the_ending": 1, "outer_planes_before_relaxing": "BaAg, Ag at 1.7 Å, Ag₂ at 2.5 Å", "on_the_relaxed_bare_face": "each element's outermost atom lies at a depth of 0.0 Å for Ba and 0.2 Å for Ag", "note": "The lattice lengths are the unstrained crystal's, and the bare levels the strained film's.", "bare_work_function_eV": 2.78}, "fit": "4 cells of BaAg₅(10-10) on 2 of NbTe₂(10-1), with [1-21-3] along [010], in 106.7 Å² and 126 atoms; the film is strained by +1.3% and −0.4% in the plane and −0.3% along its normal", "values": {"work_of_separation_J_per_m2": 1.04, "shortest_distance_across_A": 2.91, "contact_potential_eV": -2.26}, "standard_errors": {}, "definitions": {"work_of_separation_J_per_m2": "The energy to part the interface into two relaxed slabs, with the film still strained.", "shortest_distance_across_A": "The shortest distance between an atom of the substrate and one of the film.", "contact_potential_eV": "The film's work function less the substrate's, on the bare faces that join."}, "search": ["the learned potential PET-MAD, with D3's dispersion, relaxed 32 placings of 2 pairs of endings, and has a work of separation of 1.08 J/m² for this one", "NbTe₂ ends, before relaxing and in one cell of its face, in Te, NbTe at 1.4 Å, Te at 2.0 Å, Nb at 2.7 Å", "BaAg₅ ends, before relaxing and in one cell of its face, in BaAg, Ag at 1.7 Å, Ag₂ at 2.5 Å"], "other_endings": ["in the same DFT with BaAg₅ ending in Ag, Ag₂ at 0.8 Å, Ag at 1.7 Å, which ranks 0.43 J/m² behind: contact potential −0.85 eV and work of separation 0.62 J/m², with a bare work function of 4.19 eV for BaAg₅ and Ag–Te nearest across (its joined cell's furthest atom, of Te, moved 0.71 Å)"], "bonding": "shortest distance across 2.91 Å (Ag–Te, the film's atom first); contacts within 1.17 times their covalent radii and 0.7 Å of both atoms' shortest: Ag–Te 4.7 per nm² at 2.91–3.14 Å, Ag–Nb 0.9 per nm² at 2.96 Å, Ba–Te 11.2 per nm² at 3.18–3.79 Å, Ba–Nb 0.9 per nm² at 3.37 Å", "structure": {"cell_A": [[-7.357, 0.0, 0.0], [-3.678, -14.502, 0.0], [0.0, 0.0, 43.2]], "symbols": "Te Nb Te Te Nb Te Te Nb Te Te Nb Te Te Nb Te Te Nb Te Te Nb Te Te Nb Te Te Nb Te Te Nb Te Te Nb Te Te Nb Te Te Nb Te Te Nb Te Te Nb Te Te Nb Te Te Nb Te Te Nb Te Ag Ag Ag Ag Ba Ag Ag Ag Ag Ag Ba Ag Ag Ag Ag Ag Ba Ag Ag Ag Ag Ag Ba Ag Ag Ag Ag Ag Ba Ag Ag Ag Ag Ag Ba Ag Ag Ag Ag Ag Ba Ag Ag Ag Ag Ag Ba Ag Ag Ag Ag Ag Ba Ag Ag Ag Ag Ag Ba Ag Ag Ag Ag Ag Ba Ag Ag Ag Ag Ag Ba Ag", "substrate_atoms": 54, "positions_from_the_learned_potential_A": [[-7.35, -10.63, 7.24], [-5.51, -9.16, 8.7], [-5.51, -13.5, 8.61], [-7.35, -7.13, 8.79], [-7.36, -11.77, 9.9], [-7.36, -1.78, 10.58], [-5.52, -10.03, 11.18], [-5.52, -14.19, 11.2], [-5.52, -4.93, 11.65], [-3.68, -12.73, 12.6], [-7.35, -3.44, 13.02], [-7.36, -7.64, 13.15], [-5.52, -1.36, 13.61], [-5.52, -5.87, 14.38], [-5.52, -10.39, 15.14], [-7.36, -4.12, 15.6], [-7.39, -8.3, 15.73], [-7.38, -13.45, 16.11], [-5.51, -6.83, 17.07], [-5.63, -11.95, 17.57], [-5.51, -1.68, 17.33], [-7.36, -9.83, 18.28], [-7.6, -14.38, 18.75], [-3.6, -4.67, 19.71], [-5.55, -12.88, 20.07], [-5.62, -2.72, 19.74], [-3.57, -1.36, 21.16], [-3.67, -10.63, 7.24], [-9.19, -9.16, 8.7], [-9.19, -13.5, 8.61], [-3.67, -7.13, 8.79], [-3.68, -11.77, 9.9], [-3.68, -1.78, 10.58], [-9.19, -10.03, 11.18], [-9.2, -14.19, 11.2], [-1.84, -4.93, 11.65], [-7.36, -12.73, 12.6], [-3.68, -3.44, 13.02], [-3.68, -7.64, 13.15], [-1.84, -1.36, 13.61], [-1.84, -5.87, 14.38], [-9.2, -10.39, 15.14], [-3.67, -4.11, 15.6], [-3.63, -8.32, 15.74], [-3.67, -13.39, 16.25], [-1.83, -6.79, 17.11], [-9.12, -11.97, 17.66], [-1.8, -1.6, 17.63], [-3.69, -9.93, 18.29], [-10.79, -14.45, 18.87], [-7.16, -5.03, 20.25], [-9.21, -12.66, 20.35], [-1.48, -2.84, 19.93], [-7.16, -1.31, 21.44], [-5.26, -2.85, 35.96], [-5.0, -5.55, 35.22], [-7.36, -7.41, 35.22], [-7.55, -4.67, 34.62], [-5.26, -2.86, 32.78], [-6.17, -6.48, 32.8], [-7.55, -4.67, 31.13], [-7.32, -7.39, 30.29], [-5.02, -5.58, 30.3], [-2.49, -6.48, 29.45], [-7.55, -4.67, 27.78], [-3.87, -4.67, 27.78], [-5.27, -2.83, 26.17], [-5.14, -5.72, 25.4], [-7.36, -7.49, 25.22], [-7.77, -4.87, 24.54], [-5.2, -3.6, 22.97], [-6.35, -6.66, 22.72], [-2.5, -6.48, 35.96], [-9.59, -9.17, 35.22], [-4.6, -11.04, 35.22], [-4.8, -8.29, 34.62], [-2.5, -6.48, 32.78], [-3.41, -10.11, 32.8], [-4.79, -8.3, 31.13], [-4.56, -11.02, 30.29], [-9.62, -9.2, 30.3], [-7.09, -10.11, 29.45], [-4.79, -8.3, 27.78], [-8.47, -8.3, 27.78], [-2.52, -6.46, 25.96], [-9.64, -9.11, 25.26], [-4.45, -10.93, 25.39], [-4.85, -8.35, 24.28], [-2.42, -6.66, 22.12], [-3.25, -10.0, 22.72], [-7.09, -10.1, 35.96], [-6.83, -12.8, 35.22], [-5.52, -0.16, 35.22], [-9.39, -11.92, 34.62], [-7.1, -10.11, 32.78], [-8.01, -13.73, 32.8], [-9.39, -11.92, 31.13], [-5.48, -0.14, 30.29], [-6.86, -12.83, 30.3], [-4.33, -13.73, 29.45], [-9.39, -11.92, 27.78], [-5.71, -11.92, 27.78], [-7.05, -10.12, 25.93], [-6.76, -12.83, 25.31], [-5.5, -0.08, 25.32], [-9.07, -11.65, 24.46], [-6.97, -10.18, 21.72], [-7.94, -13.64, 22.9], [-4.34, -13.73, 35.96], [-7.75, -1.92, 35.22], [-2.76, -3.79, 35.22], [-2.96, -1.04, 34.62], [-4.34, -13.73, 32.78], [-1.57, -2.86, 32.8], [-2.95, -1.05, 31.13], [-2.72, -3.76, 30.29], [-7.78, -1.95, 30.3], [-5.25, -2.86, 29.45], [-2.95, -1.05, 27.78], [-6.63, -1.05, 27.78], [-4.34, -13.76, 26.23], [-7.77, -1.96, 25.28], [-2.79, -3.75, 25.36], [-2.99, -1.05, 24.54], [-4.21, -13.17, 23.05], [-1.66, -3.0, 22.93]], "relaxed_positions_A": [[-7.35, -10.63, 7.24], [-5.51, -9.16, 8.7], [-5.51, -13.5, 8.61], [-7.35, -7.13, 8.79], [-7.36, -11.77, 9.9], [-7.36, -1.78, 10.58], [-5.52, -10.03, 11.18], [-5.52, -14.19, 11.2], [-5.52, -4.93, 11.65], [-3.68, -12.73, 12.6], [-7.35, -3.44, 13.02], [-7.36, -7.64, 13.15], [-5.52, -1.36, 13.61], [-5.52, -5.87, 14.38], [-5.52, -10.39, 15.14], [-7.37, -4.14, 15.61], [-7.36, -8.3, 15.74], [-7.39, -13.48, 16.17], [-5.52, -6.81, 17.12], [-5.55, -11.93, 17.55], [-5.51, -1.79, 17.39], [-7.39, -9.84, 18.25], [-7.76, -14.36, 18.78], [-3.56, -4.67, 19.8], [-5.57, -12.9, 20.05], [-5.67, -2.8, 19.82], [-3.56, -1.36, 21.15], [-3.67, -10.63, 7.24], [-9.19, -9.16, 8.7], [-9.19, -13.5, 8.61], [-3.67, -7.13, 8.79], [-3.68, -11.77, 9.9], [-3.68, -1.78, 10.58], [-9.19, -10.03, 11.18], [-9.2, -14.19, 11.2], [-1.84, -4.93, 11.65], [-7.36, -12.73, 12.6], [-3.68, -3.44, 13.02], [-3.68, -7.64, 13.15], [-1.84, -1.36, 13.61], [-1.84, -5.87, 14.38], [-9.2, -10.39, 15.14], [-3.67, -4.13, 15.61], [-3.68, -8.32, 15.76], [-3.69, -13.5, 16.25], [-1.84, -6.81, 17.12], [-9.21, -11.96, 17.65], [-1.85, -1.62, 17.81], [-3.7, -9.87, 18.32], [-10.68, -14.45, 18.92], [-7.1, -5.16, 20.4], [-9.21, -12.54, 20.39], [-1.36, -2.91, 20.08], [-7.11, -1.26, 21.52], [-5.23, -2.84, 36.08], [-4.97, -5.53, 35.34], [-7.33, -7.4, 35.33], [-7.53, -4.66, 34.74], [-5.23, -2.84, 32.9], [-6.14, -6.47, 32.91], [-7.52, -4.66, 31.25], [-7.3, -7.38, 30.41], [-5.0, -5.56, 30.41], [-2.47, -6.47, 29.57], [-7.53, -4.66, 27.9], [-3.85, -4.66, 27.9], [-5.25, -2.83, 26.26], [-5.11, -5.7, 25.51], [-7.34, -7.46, 25.35], [-7.74, -4.83, 24.63], [-5.15, -3.56, 23.06], [-6.35, -6.67, 22.87], [-2.47, -6.47, 36.08], [-9.57, -9.16, 35.34], [-4.57, -11.03, 35.33], [-4.77, -8.28, 34.74], [-2.47, -6.47, 32.9], [-3.39, -10.1, 32.91], [-4.77, -8.29, 31.25], [-4.54, -11.0, 30.41], [-9.59, -9.19, 30.41], [-7.06, -10.1, 29.57], [-4.77, -8.28, 27.9], [-8.44, -8.29, 27.9], [-2.5, -6.45, 26.07], [-9.61, -9.11, 25.39], [-4.4, -10.92, 25.52], [-4.82, -8.33, 24.41], [-2.4, -6.65, 22.25], [-3.19, -9.94, 22.88], [-7.07, -10.09, 36.08], [-6.81, -12.78, 35.34], [-5.49, -0.15, 35.33], [-9.37, -11.91, 34.74], [-7.07, -10.1, 32.9], [-7.98, -13.72, 32.91], [-9.36, -11.91, 31.25], [-5.46, -0.13, 30.41], [-6.83, -12.82, 30.41], [-4.31, -13.72, 29.57], [-9.36, -11.91, 27.9], [-5.69, -11.91, 27.9], [-7.02, -10.1, 26.05], [-6.74, -12.83, 25.4], [-5.46, -0.06, 25.41], [-9.02, -11.65, 24.51], [-6.9, -10.08, 21.67], [-7.92, -13.69, 22.97], [-4.31, -13.72, 36.08], [-7.73, -1.91, 35.34], [-2.73, -3.78, 35.33], [-2.93, -1.03, 34.74], [-4.31, -13.72, 32.9], [-1.55, -2.84, 32.91], [-2.93, -1.03, 31.25], [-2.7, -3.75, 30.41], [-7.75, -1.94, 30.41], [-5.23, -2.85, 29.57], [-2.93, -1.03, 27.9], [-6.61, -1.03, 27.9], [-4.31, -13.75, 26.29], [-7.76, -1.97, 25.41], [-2.76, -3.73, 25.47], [-2.93, -1.03, 24.64], [-4.22, -13.11, 23.09], [-1.63, -2.99, 23.03]], "largest_force_eV_per_A": 0.058}, "notes_on_the_results": {"warnings": ["The joined cell has rearranged, moving an atom of Ba in BaAg₅ by 1.2 Å, and another search could end elsewhere."]}, "run_times": ["structure search with the learned potential PET-MAD and D3 (126 atoms): 178 s on 16 vCPUs (AMD EPYC).", "r²SCAN+rVV10 relaxation of a slab in our DFT code, 5 runs (54 to 126 atoms): 68 to 711 s each on 16 vCPUs (AMD EPYC).", "r²SCAN+rVV10 single point of a slab in our DFT code, 5 runs (54 to 126 atoms): 54 to 441 s each on 16 vCPUs (AMD EPYC, Intel Xeon)."]}